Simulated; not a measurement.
{"formula": "SrCr3O(PO4)3", "space_group": "P2_1/m", "property": "orbital make-up of the electronic states", "method": {"name": "r²SCAN+U (U = 1 eV on Cr), with Löwdin's projections of the states", "program": "our DFT code", "known_error": "In our tests on eleven compounds of Cr to Ni, VASP's U, which acts on other orbitals than our DFT code's, gave the d states 1 to 9 points more of the valence edge, in one made the lowest empty state another band's, and moved the d states' centre up by up to 0.4 eV and the anion's p down by up to 0.6 in the five where those were compared, while another choice of orbitals often changes a share by 10 to 60% of itself."}, "notes": ["Our DFT code projects the states on free atoms' orbitals, made orthogonal by Löwdin's method, and our own script averages over energy, so counts and shares are approximate.", "A shell's centre is the mean energy of the middle 80% of its filled states, over all its element's atoms, and its marks are the means around their 10% and 90% points. Its count includes its share of the bonds, so a formally empty shell has one too.", "What a shell has below the lowest energy that is counted, as in the 2s bands of N, O and F, is left out, so its count can be short.", "Energies are from the valence-band top, and states are counted down to −12 eV. A shell may have gaps between its marks, so its centre is a mean and needn't be a level. Weight in a distant band can pull a mark far out, and the centre too.", "The U lowers the filled states of the shell that it acts on and raises the empty ones, so these figures depend on its size.", "The shares of the highest filled and the lowest empty state are means over any states that are degenerate with them. Those within 0.3 eV can differ, since a flatter band nearby can outweigh that state.", "The rest of the states lies in shells that aren't named, such as most elements' outer s, or in no orbital, as between the atoms. Most metals' empty p shells aren't projected on, so their neighbours' counts and shares take in part of that weight.", "The empty d shell of Sr is projected on for the shares, and not for the counts.", "The d shell of Sr is wide enough to take in part of the neighbours' states, so its weight in the filled states can be too high.", "The remaining notes are on the crystal's structure and ground state.", "In our tests on oxides, the gap in r²SCAN with a U missed measured ones by 0.5 eV on average, and was about as often too wide as too narrow.", "r²SCAN+U can choose the wrong magnetic order, or give one to a crystal that really has none."], "caution": "The crystal's structure or ground state is in some doubt; see the notes after the results.", "values": {"filled_shells": {"Cr 3d": {"electrons_per_atom": 4.0, "centre_eV": -3.1, "lower_mark_eV": -6.7, "upper_mark_eV": -1.0}, "P 3p": {"electrons_per_atom": 1.0, "centre_eV": -6.96, "lower_mark_eV": -8.0, "upper_mark_eV": -4.0}, "O 2p": {"electrons_per_atom": 5.0, "centre_eV": -4.63, "lower_mark_eV": -8.0, "upper_mark_eV": -2.2}}, "shares_within_0.3_eV_of_the_valence_band_top_percent": {"O 2p": 52, "Cr 3d": 42, "the rest": 5}, "shares_within_0.3_eV_of_the_conduction_band_bottom_percent": {"Cr 3d": 72, "O 2p": 17, "P 3p": 1, "the rest": 10}, "shares_of_the_highest_filled_state_percent": {"O 2p": 53, "Cr 3d": 42, "the rest": 5}, "shares_of_the_lowest_empty_state_percent": {"Cr 3d": 73, "O 2p": 14, "P 3p": 1, "the rest": 12}, "other_spins_edge_below_the_valence_band_top_eV": 0.54, "other_spins_edge_above_the_conduction_band_bottom_eV": 0.0, "top_and_bottom_have_opposite_spins": true}, "structure": {"cell": {"a": 7.435, "b": 6.323, "c": 10.377, "beta": 100.77}, "sites": [["Sr", "2e", 0.321, 0.25, 0.795], ["Cr", "2a", 0, 0, 0], ["Cr", "2e", 0.3584, 0.25, 0.1977], ["Cr", "2e", 0.7736, 0.25, 0.4425], ["P", "2e", 0.207, 0.25, 0.4759], ["P", "2e", 0.6868, 0.25, 0.1125], ["P", "2e", 0.7456, 0.25, 0.7648], ["O", "2e", 0.0091, 0.25, 0.4], ["O", "2e", 0.1211, 0.25, 0.0957], ["O", "2e", 0.3396, 0.25, 0.3815], ["O", "2e", 0.4885, 0.25, 0.038], ["O", "2e", 0.6503, 0.25, 0.2566], ["O", "2e", 0.8061, 0.25, 0.633], ["O", "2e", 0.9244, 0.25, 0.8735], ["O", "4f", 0.2085, 0.5507, 0.9105], ["O", "4f", 0.2454, 0.0589, 0.5706], ["O", "4f", 0.3724, 0.5609, 0.2114]], "relaxed_in": "r²SCAN+U (U = 1 eV on Cr)", "starting_structure": "a guess, made by putting other elements into a known structure and scaling its cell"}, "ground_state": {"method": "r²SCAN+U", "program": "our DFT code", "energy_above_hull_meV_per_atom": 15, "magnetic_order": "ferrimagnetic", "kind_of_order_is_decided_in_this_method": false}, "notes_on_the_results": {"notes": ["The remaining notes are on the crystal's structure and ground state.", "The magnetic order is undecided, since the lowest states are too close to rank with confidence.", "The gap depends on the order: in r²SCAN+U and on the same k-points, another state, with opposed spins and no net moment, has a gap that is 0.52 eV wider."]}, "run_times": {"this_property": ["Our DFT code, r²SCAN+U single point with density of states, 2 runs (40 atoms, 48 k-points, 432-point k-mesh for the density of states, spin-polarised): 14 to 15 min each on 16 vCPUs (AMD EPYC).", "Of these, the runs added for the analysis of the shells (methods run: r²SCAN+U) used 4.0 vCPU-hours.", "Of these, the runs added for the analysis of the band edges (methods run: r²SCAN+U) used 3.7 vCPU-hours.", "A calculation may also rest on runs that weren't added for it."]}}